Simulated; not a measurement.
{"formula": "Ti7TaC8", "space_group": "Fm-3m", "property": "orbital make-up of the electronic states", "method": {"name": "r²SCAN, with Löwdin's projections of the states", "program": "our DFT code", "known_error": "In our tests on 61 crystals, our DFT code and VASP agreed within 0.05 eV on a centre and 1 point on a share nine times in ten, but another choice of orbitals often changes a share by 10 to 60% of itself, and typically moves a centre by 0.1 eV, or by 0.3 for an early metal's d and 0.7 for a metal's p."}, "notes": ["Our DFT code projects the states on free atoms' orbitals, made orthogonal by Löwdin's method, and our own script averages over energy, so counts and shares are approximate.", "A shell's centre is the mean energy of the middle 80% of its filled states, over all its element's atoms, and its marks are the means around their 10% and 90% points. Its count includes its share of the bonds, so a formally empty shell has one too.", "Energies are from the Fermi level, and states are counted down to −17 eV. A shell may have gaps between its marks, so its centre is a mean and needn't be a level. Weight in a distant band can pull a mark far out, and the centre too.", "Densities of states are of both spins, and are converged to about 5%, except beside narrow peaks and in dips. Those at the Fermi level are averaged over about 0.1 eV, so beside a steep edge they take in its tail.", "The rest of the states lies in shells that aren't named, such as most elements' outer s, or in no orbital, as between the atoms. Most metals' empty p shells aren't projected on, so their neighbours' counts and shares take in part of that weight.", "These states are calculated without spin–orbit coupling, which would split Ta 5d."], "values": {"filled_shells": {"Ti 3d": {"electrons_per_atom": 2.7, "centre_eV": null, "lower_mark_eV": null, "upper_mark_eV": -1.6}, "Ta 5d": {"electrons_per_atom": 3.7, "centre_eV": null, "lower_mark_eV": null, "upper_mark_eV": -2.2}, "C 2p": {"electrons_per_atom": 3.4, "centre_eV": -3.47, "lower_mark_eV": -5.3, "upper_mark_eV": -1.6}}, "states_at_the_fermi_level_per_eV_per_atom": 0.17, "mean_states_per_eV_per_atom_in_ranges_from_the_fermi_level": {"−1.5 to 0 eV": 0.17, "−0.3 to 0 eV": 0.14, "0 to 0.3 eV": 0.2, "0 to 1.5 eV": 0.32}, "shares_at_the_fermi_level_percent": {"Ti 3d": 53, "C 2p": 38, "Ta 5d": 6, "the rest": 3}, "states_at_the_fermi_level_per_eV_per_atom_of_its_element": {"Ti 3d": 0.2, "Ta 5d": 0.16, "C 2p": 0.13}}, "structure": {"cell": {"a": 8.693}, "sites": [["Ti", "4a", 0, 0, 0], ["Ti", "24d", 0, 0.25, 0.25], ["Ta", "4b", 0.5, 0.5, 0.5], ["C", "8c", 0.25, 0.25, 0.25], ["C", "24e", 0.2489, 0, 0]], "relaxed_in": "r²SCAN", "starting_structure": "an ordered model of a disordered alloy, made by putting other elements into a structure from the Materials Project or the Crystallography Open Database and relaxing it with the learned potential PET-OMat"}, "ground_state": {"method": "r²SCAN", "program": "our DFT code", "energy_above_hull_meV_per_atom": 0, "magnetic_order": "none"}, "notes_on_the_results": {"notes": ["Part of Ti 3d lies far down, among the s bands, which pull its lower mark down to −8.6 eV, and can pull its centre too, which comes out at −3.46 eV, so neither is given as a value.", "Part of Ta 5d lies far down, among the s bands, which pull its lower mark down to −11.1 eV, and can pull its centre too, which comes out at −4.77 eV, so neither is given as a value.", "Within 1.5 eV of the Fermi level the density of states, per eV and atom and averaged over about 0.1 eV, is highest (0.49) at +1.45 eV. Within 1.5 eV of the Fermi level it is lowest (0.11) at −0.55 eV."]}, "run_times": {"this_property": ["Our DFT code, r²SCAN single point with density of states (16 atoms, 7×7×7 k-mesh, 13×13×13 k-mesh for the density of states): 9 s on 16 vCPUs (AMD EPYC)."]}}